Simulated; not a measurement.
{"reaction": "GeEt3 → GeEt2 + Et", "what": "Loss of Et from triethylgermanium as a radical, in the gas", "ligands": {"Et": "ethyl"}, "about": "Each species is calculated as one uncharged molecule in vacuum, in its lowest form found, whatever its form in a real solid, liquid or vapour. Molecules are chosen to fill series, and some have never been made.", "series": ["Loss of Et from MEt3 as a radical, in the gas", "Loss of X from GeX3 as a radical, in the gas", "Loss of Et from GeEtₙ as a radical, in the gas"], "method": {"program": "The DFT code, in Gaussian basis sets, with all electrons and scalar relativity (X2C).", "structures": "Shapes, conformers and spins were searched with the learned potential OrbMol-v2. The lowest few of each spin were then relaxed in PBE0-D3(BJ), which also gave the harmonic vibrations. That used x2c-TZVPPall on C and H, and the energies' basis on other atoms.", "energies": "Single points on those structures, each with a search for lower electronic states, in x2c-TZVPPall (quadruple zeta from K on) with added diffuse functions, and with no counterpoise correction. Open shells are unrestricted, and so is a singlet where that lowers it. Each species has the spin that is lowest in ωB97M-V, which is the main method. ωB97M(2) is a double hybrid.", "CCSD(T)": "On restricted Hartree–Fock orbitals, in x2c-TZVPPall, plus MP2's change on going to x2c-QZVPPall with added diffuse functions. Hf to Hg instead have cc-pwCVTZ-PP and cc-pwCVQZ-PP, with core potentials. The valence is correlated, with any shells just under it, and the rest is frozen. It isn't extrapolated to a complete basis.", "thermal_terms": "An ideal gas at 1 bar, of rigid rotors with PBE0-D3(BJ)'s unscaled harmonic vibrations. The entropy of modes under about 100 cm⁻¹ is damped by Grimme's formula. Only one conformer counts, so entropies and free energies of floppy molecules are rough. All the methods share these terms, and the spin–orbit shift.", "charges_and_bond_orders": "Intrinsic charges and spin populations come from the DFT code's own form of intrinsic atomic orbitals, and bond orders are Wiberg–Mayer indices in similar orbitals.", "spin_orbit_coupling": "Only degenerate radicals' first-order lowering is counted, from their PBE0 orbitals, or for a free atom from the DFT code's built-in PBE atom."}, "check_against_measurements": "On 36 measured main-group bond enthalpies (nearly all to H, halogens or alkyls, and none of them to Ga or In), ωB97M-V is off by a mean of 10 kJ/mol (3.1%), and passes the marks that were set beforehand. Its changes between like molecules are 18% off, and 40 of the 40 clear ones have the right sign. The other methods' mean errors are PBE0-D3(BJ) 4.7% on 39, r²SCAN-D4 5.4% on 39, ωB97M(2) 3.3%, CCSD(T) 3.3% on 38. Cases that the two ωB97M functionals were probably fitted to don't count for those.", "check_of_the_search": "Of 139 random reactions that were searched again, with 2.5 times the effort and other random starts, 0 of 263 species and 2 of 32 saddles came out over 4 kJ/mol lower. The largest fall in a barrier was 41 kJ/mol (13%). The reaction enthalpies moved by a mean of 0.1 kJ/mol (0.04%). That leaves out 1 whose repeat hadn't ended.", "products_less_reactants": {"enthalpy_at_298_K_kJ_per_mol": {"ωB97M-V": 187.3, "PBE0-D3(BJ)": 194.6, "r²SCAN-D4": 188.2, "ωB97M(2)": 195.3, "CCSD(T)": 190.2}, "agreement": "The 5 values agree on its sign. They span 8 kJ/mol, or 4% of ωB97M-V's.", "its_parts_kJ_per_mol": {"ωB97M-V electronic energy": 204.2, "spin–orbit shift": 0.0, "PBE0-D3(BJ) zero-point energy": -21.3, "heating to 298 K": 4.4}, "PBE0-D3(BJ)_entropy_at_298_K_J_per_mol_K": 188, "ωB97M-V_Gibbs_energy_at_1_bar_kJ_per_mol": {"298 K": 131, "500 K": 92, "700 K": 54}, "D3(BJ)_dispersion's_part_of_PBE0's_value_kJ_per_mol": 13.4}, "the_broken_bond_in_PBE0-D3(BJ)": {"ligand": "Et", "distances_Å": {"Ge–C": 1.976}, "bond_order": 0.91, "relaxed_force_constant_N_per_m": 223, "ligand's_intrinsic_charge_e": -0.21, "ligand's_Bader_charge_e": -0.36, "electronic_energy_to_part_the_unrelaxed_fragments_kJ_per_mol": 258, "their_relaxation_afterwards_kJ_per_mol": {"the rest": -14, "the ligand": -32}}, "ceilings_on_the_rate": {"method": "A rough ceiling, as no path was searched: the equilibrium constant, times the rate at which the two products would rejoin if every collision of hard spheres 5 Å across did so, and at most kT/h. A barrier to rejoining, a change of spin or the need to line up makes the real rate lower, perhaps by powers of ten. It's the forward rate alone, in the high-pressure limit, so a small molecule at a reactor's pressure can be far slower, and a surface far faster. The rates aren't checked against measurements, and an error of 10 kJ/mol changes one 8-fold at 300 °C. The methods share their entropies, whose error can be tenfold too, and isn't in the spread.", "200 °C": {"log10_of_the_rate_per_s": {"ωB97M-V": -0.9, "PBE0-D3(BJ)": -1.7, "r²SCAN-D4": -1.0, "ωB97M(2)": -1.8, "CCSD(T)": -1.2}, "spread_across_methods_in_powers_of_ten": 0.9, "in_ωB97M-V": {"set_by": "the products' parting", "ΔH_kJ_per_mol": 187, "log10_of_the_prefactor_of_exp(−ΔH/RT)_per_s": 19.8}}, "300 °C": {"log10_of_the_rate_per_s": {"ωB97M-V": 2.7, "PBE0-D3(BJ)": 2.1, "r²SCAN-D4": 2.7, "ωB97M(2)": 2.0, "CCSD(T)": 2.5}, "spread_across_methods_in_powers_of_ten": 0.7, "in_ωB97M-V": {"set_by": "the products' parting", "ΔH_kJ_per_mol": 187, "log10_of_the_prefactor_of_exp(−ΔH/RT)_per_s": 19.8}}, "400 °C": {"log10_of_the_rate_per_s": {"ωB97M-V": 5.3, "PBE0-D3(BJ)": 4.7, "r²SCAN-D4": 5.2, "ωB97M(2)": 4.6, "CCSD(T)": 5.0}, "spread_across_methods_in_powers_of_ten": 0.6, "in_ωB97M-V": {"set_by": "the products' parting", "ΔH_kJ_per_mol": 186, "log10_of_the_prefactor_of_exp(−ΔH/RT)_per_s": 19.7}}}, "species": [{"species": "GeEt3", "name": "triethylgermanium", "formula": "C6H15Ge", "spin": "doublet", "⟨S²⟩_in_ωB97M-V": 0.751, "starts_relaxed": {"by the learned potential": 32, "by DFT, until clearly higher": 3}, "in_PBE0-D3(BJ)": {"bonds_to_the_centre": [{"ligand": "Et", "count": 3, "distances_Å": {"Ge–C": 1.975}, "bond_order": 0.92, "relaxed_force_constant_N_per_m": 225, "ligand's_intrinsic_charge_e": -0.22}], "angles_degrees": {"C–Ge–C": [109]}, "centre's_charge_e": {"intrinsic": 0.65, "Bader": 1.08}, "centre's_intrinsic_spin_population": 0.85, "dipole_moment_D": 0.73, "highest_filled_level_eV": -5.15, "orbital_gap_eV": 3.23, "zero_point_energy_kJ_per_mol": 513.3, "entropy_at_298_K_J_per_mol_K": 441, "strongest_harmonic_infrared_bands_[cm⁻¹,km/mol]": [[575, 33], [3035, 153], [3096, 33], [3103, 59], [3117, 96]], "atoms_Å": "Ge 0.000 0.000 0.000; C -1.163 -1.388 2.314; C -1.357 -0.171 1.424; H -1.925 -1.444 3.095; H -1.214 -2.315 1.738; H -0.190 -1.370 2.810; H -2.341 -0.185 0.950; H -1.309 0.753 2.012; C 0.878 2.062 -1.903; C -0.226 1.738 -0.910; H 0.723 3.035 -2.376; H 0.932 1.315 -2.697; H 1.857 2.090 -1.418; H -1.204 1.735 -1.398; H -0.276 2.496 -0.121; C 2.031 1.022 1.820; C 1.804 -0.089 0.801; H 1.313 0.967 2.641; H 3.032 0.967 2.258; H 1.930 2.010 1.366; H 1.924 -1.072 1.262; H 2.536 -0.033 -0.008"}}, {"species": "GeEt2", "name": "diethylgermanium", "formula": "C4H10Ge", "spin": "singlet", "spins_tried": ["singlet", "triplet"], "starts_relaxed": {"by the learned potential": 38, "by DFT, until clearly higher": 5}, "in_PBE0-D3(BJ)": {"bonds_to_the_centre": [{"ligand": "Et", "count": 2, "distances_Å": {"Ge–C": 1.995}, "bond_order": 0.96, "relaxed_force_constant_N_per_m": 206, "ligand's_intrinsic_charge_e": -0.25}], "angles_degrees": {"C–Ge–C": [96]}, "centre's_charge_e": {"intrinsic": 0.5, "Bader": 0.83}, "dipole_moment_D": 1.01, "highest_filled_level_eV": -5.94, "orbital_gap_eV": 3.78, "zero_point_energy_kJ_per_mol": 336.1, "entropy_at_298_K_J_per_mol_K": 374, "strongest_harmonic_infrared_bands_[cm⁻¹,km/mol]": [[523, 28], [2999, 43], [3034, 98], [3098, 51], [3108, 67]], "atoms_Å": "Ge 0.000 0.000 0.000; C 1.936 -0.177 -2.264; C 0.455 -0.237 -1.927; H 2.119 -0.242 -3.340; H 2.388 0.754 -1.912; H 2.486 -0.995 -1.793; H -0.094 0.571 -2.431; H -0.006 -1.164 -2.288; C -2.783 -0.303 1.038; C -1.904 -0.568 -0.173; H -3.794 -0.700 0.912; H -2.878 0.767 1.236; H -2.366 -0.755 1.941; H -2.323 -0.126 -1.084; H -1.842 -1.646 -0.382"}}, {"species": "Et", "name": "ethyl radical", "formula": "C2H5", "smiles": "[CH2]C", "spin": "doublet", "⟨S²⟩_in_ωB97M-V": 0.753}], "run_times": ["search over shapes, conformers and spins, with the learned potential OrbMol-v2, 3 runs (7 to 22 atoms): 14 to 150 s each on 4 vCPUs (AMD EPYC, Intel Xeon).", "PBE0-D3(BJ) relaxations and vibrations, in the DFT code (22 atoms): 362 s on 8 vCPUs (AMD EPYC).", "single points in four functionals, with PBE0's charges and bond orders, in the DFT code (22 atoms): 114 s on 8 vCPUs (AMD EPYC).", "PBE0-D3(BJ) relaxations and vibrations, in the DFT code, 2 runs (7 to 15 atoms): 20 to 306 s each on 4 vCPUs (AMD EPYC).", "single points in four functionals, with PBE0's charges and bond orders, in the DFT code, 2 runs (7 to 15 atoms): 19 to 162 s each on 4 vCPUs (AMD EPYC).", "CCSD(T) in a triple-zeta basis, and MP2 in a quadruple-zeta one, in the DFT code (22 atoms): 35 s on one H200.", "CCSD(T) in a triple-zeta basis, and MP2 in a quadruple-zeta one, in the DFT code (15 atoms): 70 s on 16 vCPUs (AMD EPYC).", "CCSD(T) in a triple-zeta basis, and MP2 in a quadruple-zeta one, in the DFT code (7 atoms): 9 s on 4 vCPUs (AMD EPYC).", "PBE0-D3(BJ) single points of the two unrelaxed fragments, in the DFT code (15 atoms): 19 s on 4 vCPUs (AMD EPYC)."]}